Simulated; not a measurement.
{"formula": "MgS", "space_group": "Fm-3m", "property": "surface energy and band edges", "of": {"face": "(2 1 0)", "termination": "half a plane of MgS, with MgS at 1.16 Å beneath it as cut"}, "method": {"name": "r²SCAN on a slab, with HSE06 for the band edges that are marked so", "program": "dft", "known_error": "In our tests on ten faces, ionisation energies were on average 0.4 eV off in HSE06 and 0.8 in r²SCAN, and up to 1.1 and 1.7 too low (MgO), and seven faces' affinities 0.3 and 0.4 eV off on average, and up to 0.9 and 1.2; the surface energy is untested."}, "notes": ["The band edges are the crystal's own, and leave out the face's states in the gap.", "The cut leaves half of one plane on each side, and a face that ends in a whole plane can have very different values.", "The cut breaks 19.8 Mg–S (2.60 Å) bonds per nm², for the two new faces together.", "The slab is bare and stoichiometric. A learned potential (PET-OMat) chose its cut and starting positions, from which r²SCAN relaxed it, with its middle held. A reconstruction may have been missed.", "The remaining notes are on the crystal's structure and ground state.", "The gap in r²SCAN is typically 20 to 30% too narrow, by our tests."], "caution": "The crystal's structure or ground state is in some doubt; see the notes after the results.", "structure": {"cell": {"a": 5.204}, "sites": [["Mg", "4a", 0, 0, 0], ["S", "4b", 0.5, 0.5, 0.5]], "relaxed_in": "r²SCAN", "starting_structure": "a measured one from the Crystallography Open Database", "slab": {"atoms": 72, "thickness_A": 20.9, "surface_cell": {"a": 5.2, "b": 11.64, "gamma": 90.0}}}, "values": {"surface_energy_J_per_m2": 0.81, "ionisation_energy_eV": 5.73, "electron_affinity_eV": 2.27, "ionisation_energy_hse06_eV": 6.06, "electron_affinity_hse06_eV": 2.26, "gap_at_face_eV": 3.21, "empty_surface_states_below_conduction_bottom_eV": 0.25, "tensile_surface_stress_averaged_over_directions_N_per_m": 1.0, "outer_atoms_move_out_from_slab_middle_A": {"Mg": -0.19, "S": 0.1}}, "ground_state": {"method": "r²SCAN", "program": "dft", "energy_above_hull_meV_per_atom": 0, "magnetic_order": "none"}, "notes_on_the_results": {"notes": ["Another cut of this face gives 0.77 J/m².", "The remaining notes are on the crystal's structure and ground state.", "Learned potentials relaxed some other structures of this formula and put them higher, and DFT didn't calculate them, so one may still be lower."]}, "run_times": {"this_property": ["The learned potential PET-OMat, screening and relaxations of candidate slabs, 3 runs (at most 128 atoms): from 19 s (1 face) to 50 s (7 faces) on 16 vCPUs, summing to 1.7 min.", "r²SCAN relaxation in a fixed cell, 3 runs (cell with vacuum): from 8 s (12 atoms, 25 k-points, 4 steps) to 18 s (16 atoms, 20 k-points, 3 steps) on 4 vCPUs (AMD EPYC), summing to 36 s.", "r²SCAN relaxation in a fixed cell, 7 runs (cell with vacuum): from 21 s (26 atoms, 16 k-points, 4 steps) to 4.0 min (72 atoms, 8 k-points, 4 steps) on 16 vCPUs, summing to 8.1 min.", "r²SCAN single point, 15 runs: from 1 s (2 atoms, 360 k-points) to 23 s (32 atoms, 6 k-points, cell with vacuum) on 4 vCPUs (AMD EPYC), summing to 1.9 min.", "r²SCAN single point, 5 runs (cell with vacuum): from 10 s (36 atoms, 16 k-points) to 39 s (72 atoms, 8 k-points) on 16 vCPUs, summing to 1.9 min.", "r²SCAN single point with band energies, 3 runs: from 1 s (2 atoms, 5×5×5 k-mesh, bands at 1 k-point) to 10 s (16 atoms, 36 k-points, bands at 23 k-points, cell with vacuum) on 4 vCPUs (AMD EPYC), summing to 12 s.", "r²SCAN single point with band energies, 4 runs (cell with vacuum): from 17 s (22 atoms, 24 k-points, bands at 33 k-points) to 3.2 min (72 atoms, 8 k-points, bands at 18 k-points) on 16 vCPUs, summing to 4.7 min.", "HSE06 single point with band energies (2 atoms, 5×5×5 k-mesh, bands at 3 k-points): 8 s on 16 vCPUs (Intel Xeon).", "HSE06 single point, 5 runs (cell with vacuum): from 19 s (12 atoms, 16 k-points) to 16 min (52 atoms, 6 k-points) on 16 vCPUs, summing to 23 min.", "Together these used 11 vCPU-hours.", "These runs were for 5 cuts of its faces together."]}}